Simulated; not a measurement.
{"property": "XPS core-level shifts at a defect", "host": "zinc-blende InP", "formula": "InP", "space_group": "F-43m", "defect": "Mg on a site of In next to Si on a site of In", "symbol": "Mg_In–Si_In(0)", "charge": 0, "series": ["Core-level shifts of Mg in zinc-blende InP", "Core-level shifts of Si in zinc-blende InP", "Core-level shifts of the host's atoms around a guest on a site of In next to Si on a site of In in zinc-blende InP"], "method": "Every value is calculated by DFT, and not measured, in the plane-wave PAW program VASP 6.6.1. The cell has 216 sites, on a lattice from r²SCAN in our DFT code, with one mean-value k-point, a cutoff of 320 eV and the PAW files In, Mg_GW, P_GW and Si_GW. The start is the lowest state of this charge in an earlier search of many sites, shapes and spins, in r²SCAN and HSE06. Its relaxation is in the meta-GGA r²SCAN, as a closed shell. That state's bonds, charges and core levels are used to choose at most three atoms, within 5.5 Å of the defect. On that structure, r²SCAN, the screened hybrid HSE06 and the GGA PBEsol give each one's binding energy as the difference of two total energies (ΔSCF), without and with a whole core hole. Its electron leaves the cell, the valence electrons relax, and the atoms and the other core electrons are held. The hole has no spin, and there is no spin–orbit coupling. Such an energy holds a constant of the PAW file, so only its shift is given, from a reference in the same supercell. Our own code aligns each cell with the perfect one by its far atoms' core levels, and takes out the potential of a charged defect's images, as Kumagai and Oba's point charges (Phys. Rev. B 89, 195205) in the crystal's calculated static permittivity. Bader charges are from critic2, with the smooth valence density summed in the whole density's basins, so they can differ from all-electron ones. The warm-ups start from neutral atoms' density, which in a charged cell draws a harmless warning from VASP's mixer (BRMIX).", "definitions": "A positive shift is to a higher binding energy. It's that between two peaks of one sample, with one Fermi level, in the limit of few defects. A defect that moves the Fermi level also moves all the peaks together, which isn't counted. A charged defect's own potential is counted, with no screening by free carriers or by a nearby defect of the other sign. The initial-state part is from the Kohn–Sham core level in the ground state, and the screening part is the rest, which is negative where the electrons screen the hole better than at the reference. The final state is the one that an SCF with a closed shell reached, and there are no satellites, widths or intensities. Few atoms lie beside a dilute defect, so a shift doesn't show that its peak could be seen. A small v is a vacancy.", "lab_check": "This method missed its lab check, whose mark was a mean miss of 25%. On 36 shifts of a host's atom with one or two known bonds changed, r²SCAN's mean miss was 0.63 eV, or 56% of the measured shifts' mean size (59% in HSE06 and 52% in PBEsol). Of the 34 that were measured at 0.3 eV or more, it gave 33 the right sign and 1 almost no shift, but it gave the smaller shift of Si–H in silicon the wrong sign. All are lines of O, C, Si, Ge or As, so no metal's line was checked, and none was measured at a lone defect in a bulk crystal. They are of the same bond at a surface, at an interface or in a film, where its strain, screening and charge differ. Our shift was too large in 13 of the 14 where our defect was charged (mostly O–H), and too small in 15 of the 22 where it was neutral. On 6 shifts between two forms of a guest, mostly in heavily doped or implanted samples, r²SCAN's mean miss was 2.55 eV (89%), with every sign right. Most of that miss is from two shifts in SiO₂ between forms of opposite charge, which it made about 2.5 times too large.", "known_error": "In our tests in r²SCAN, a cell about twice as large moved 35 shifts at 16 charged defects by a mean 0.02 eV (1.5% of their mean size) and at most 0.08, and 12 shifts at 6 neutral ones by a mean 0.04 eV (6%) and at most 0.15, at a deep defect in silicon. A cutoff of 600 eV with harder PAW files for the light elements moved 20 shifts by a mean 0.01 eV (0.7%). Like atoms' core levels in the perfect cells differ by up to 0.04 eV, and mostly by under 0.01, so a shift of under 0.1 eV means little. Searching 61 defects again, with three times the random moves, found a lower state at 7 of their 183 stable charges (4%).", "notes": ["With one k-point, atoms that should be alike beside a deep defect in silicon can differ in their places and shifts, and the most shifted of them is the one given. This host's narrow gap probably gives it the same error.", "In our test on one pair of gas molecules, the frozen core of this PAW file for Mg made the Mg 2p shift 13% larger than all-electron ΔSCF's in PySCF.", "In our tests on a few gas molecules, the frozen core of this PAW file for Si made Si 2p shifts about 10% larger than all-electron ΔSCF's in PySCF with bonds to F or Cl, and about 20% with bonds to O.", "In our tests on a few gas molecules, the frozen core of this PAW file for P made P 2p shifts about 8% larger than all-electron ΔSCF's in PySCF."], "lines": [{"line": "Mg 2p", "atom": "Mg1", "which": "the defect's own Mg", "neighbours_in_r²SCAN": "4 P at 2.49 to 2.58 Å", "Bader_charge_in_r²SCAN_e": 1.55, "against": "the line of Mg_In(-1) in the same crystal", "shift_eV": {"r²SCAN": 0.39, "HSE06": 0.4, "PBEsol": 0.37}, "agreement_between_methods": "The three methods agree on the sign. They span 0.03 eV, or 8% of their mean size.", "parts_in_r²SCAN_eV": {"initial_state": 0.39, "screening": 0.0}, "alignment_and_images_included_in_r²SCAN_eV": 0.16, "reference_sites_in_r²SCAN": [{"neighbours": "4 P at 2.51 Å", "Bader_charge_e": 1.55}]}, {"line": "Si 2p", "atom": "Si2", "which": "the defect's own Si", "neighbours_in_r²SCAN": "4 P at 2.27 to 2.30 Å", "Bader_charge_in_r²SCAN_e": 1.84, "against": "the line of Si_In(+1) in the same crystal", "shift_eV": {"r²SCAN": -0.28, "HSE06": -0.29, "PBEsol": -0.26}, "agreement_between_methods": "The three methods agree on the sign. They span 0.03 eV, or 11% of their mean size.", "parts_in_r²SCAN_eV": {"initial_state": -0.29, "screening": 0.01}, "alignment_and_images_included_in_r²SCAN_eV": -0.19, "reference_sites_in_r²SCAN": [{"neighbours": "4 P at 2.30 Å", "Bader_charge_e": 1.84}]}, {"line": "P 2p", "atom": "P3", "which": "the P whose bonds the defect changes most, or one of several such, which is on or near a site of its own, 2.3 Å from the nearest part of the defect", "neighbours_in_r²SCAN": "1 Si at 2.27 Å, 1 Mg at 2.58 Å and 2 In at 2.60 Å", "Bader_charge_in_r²SCAN_e": -1.23, "against": "the line of P in the perfect crystal", "shift_eV": {"r²SCAN": 0.16, "HSE06": 0.14, "PBEsol": 0.12}, "agreement_between_methods": "The three methods agree on the sign. They span 0.04 eV, or 29% of their mean size.", "parts_in_r²SCAN_eV": {"initial_state": 0.02, "screening": 0.14}, "alignment_and_images_included_in_r²SCAN_eV": -0.03, "reference_sites_in_r²SCAN": [{"neighbours": "4 In at 2.56 Å", "Bader_charge_e": -0.82}]}], "structure_in_r²SCAN": {"shape": "One Mg lies on a 4-fold site of In, with 4 P at 2.49 to 2.58 Å. One Si lies on a 4-fold site of In, with 4 P at 2.27 to 2.30 Å. Those two atoms are 4.12 Å apart.", "largest_force_eV_per_Å": 0.02, "triplet_above_the_closed_shell_at_this_structure_and_k_point_eV": 1.68, "nearest_and_most_shifted_atoms": {"columns": "atom, x, y and z (Å from the defect's middle), Bader charge (e), and initial-state shift (eV; In 3d, Mg 2p, P 2p and Si 2p) from its own site in the perfect crystal, or for one of the defect's own atoms from its reference. The initial-state shifts of In are rough here, with the d shell frozen, which has moved them by up to 0.6 eV, or more than their size", "rows": ["Mg1 -1.455 0.018 1.456 +1.55 +0.39", "Si2 1.455 -0.018 -1.456 +1.84 -0.29", "P3 0.122 -1.278 -0.126 -1.23 +0.02", "P4 2.795 -1.317 -2.797 -1.03 +0.46", "P5 0.131 1.329 -2.772 -1.02 +0.42", "P6 2.771 1.330 -0.132 -1.03 +0.43", "P7 -0.059 1.443 2.954 -1.05 -0.49", "P8 -2.954 1.441 0.059 -1.05 -0.49", "P9 -2.915 -1.427 2.911 -1.05 -0.48", "In10 1.395 2.894 1.491 +0.82 +0.07", "In11 -1.492 2.893 -1.397 +0.82 +0.07", "In12 1.465 -2.876 1.431 +0.82 +0.11", "In13 -1.433 -2.876 -1.469 +0.82 +0.11", "In14 4.366 -2.906 -1.429 +0.82 +0.18", "In15 1.425 -2.906 -4.369 +0.82 +0.19", "In16 4.357 -0.021 1.458 +0.82 +0.16", "In17 4.359 2.911 -1.478 +0.82 +0.18"]}, "references": {"Mg_In(-1)": "One Mg lies on a 4-fold site of In, with 4 P at 2.51 Å.", "Si_In(+1)": "One Si lies on a 4-fold site of In, with 4 P at 2.30 Å."}, "primitive_cell_Å": ["2.9534 -2.9534 0.0000", "-2.9534 0.0000 -2.9533", "2.9534 2.9534 0.0000"], "supercell_matrix": [[-3, -6, -3], [-3, 0, 3], [-3, 0, -3]], "nearest_image_Å": 17.7}, "run_times": ["r²SCAN relaxation in VASP, with core levels and a triplet's single point, 3 runs (216 atoms): 985 to 1,737 s each on 16 vCPUs (AMD EPYC).", "r²SCAN relaxation of the perfect cell in VASP, with core levels (216 atoms): 286 s on 16 vCPUs (Intel Xeon).", "r²SCAN single point in VASP, and its Bader charges in critic2, 4 runs (216 atoms): 335 to 446 s each on 16 vCPUs (AMD EPYC).", "r²SCAN single points without a core hole and with each, in VASP, from a semilocal warm-up, 4 runs (216 atoms): 690 to 1,230 s each on 16 vCPUs (AMD EPYC, Intel Xeon).", "HSE06 single point without a core hole, in VASP, from a semilocal warm-up, 4 runs (216 atoms): 1,389 to 2,159 s each on 16 vCPUs (AMD EPYC).", "HSE06 single point with a core hole, in VASP, from a semilocal warm-up, 6 runs (216 atoms): 1,617 to 3,037 s each on 16 vCPUs (AMD EPYC).", "PBEsol single points without a core hole and with each, in VASP, from a semilocal warm-up, 4 runs (216 atoms): 291 to 1,119 s each on 16 vCPUs (AMD EPYC).", "PBEsol single point without a core hole, in VASP, from a semilocal warm-up (216 atoms): 126 s on 16 vCPUs (Intel Xeon)."]}